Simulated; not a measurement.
{"formula": "RhSe2", "space_group": "Pa-3", "property": "relaxed structure and ground state", "method": {"name": "r²SCAN", "program": "VASP 6.6.1", "in_general": "The crystal is relaxed with density functional theory in VASP, a plane-wave PAW code, using r²SCAN, a meta-GGA functional, with spin. DFT starts from a learned potential's guess (PET-MAD or PET-OMat) where that lies near the starting structure, and from the starting structure too where the guess goes far. A few collinear magnetic orders are tried wherever a moment survives, and the relaxation keeps the starting symmetry unless such an order lowers it. All this is at 0 K, for perfectly ordered crystals, without zero-point energy, spin–orbit coupling, a Hubbard U or long-range dispersion forces. VASP gives the energies, forces and stresses, and our own optimiser moves the atoms and the cell, with the stress corrected for the finite cutoff."}, "structure": {"cell": {"a": 6.049}, "sites": [["Rh", "4a", 0, 0, 0], ["Se", "8c", 0.378, 0.378, 0.378]], "relaxed_in": "r²SCAN", "starting_structure": "a calculated one from the Materials Project", "before_relaxation": {"space_group": "Pa-3", "cell": {"a": 6.05}, "sites": [["Rh", "4a", 0, 0, 0], ["Se", "8c", 0.3773, 0.3773, 0.3773]]}}, "values": {"volume_Å3_per_atom": 18.44, "density_g_per_cm3": 7.83, "formation_energy_eV_per_atom": -0.459, "cohesive_energy_eV_per_atom": 3.95, "band_gap_eV": 0.0, "magnetic_order": "none"}, "notes_on_the_results": {"notes": ["Relaxed RhSe₂: space group Pa-3, 12 atoms in the primitive cell, 18.44 Å³ per atom, 7.83 g/cm³", "Neighbours: Rh has 6 Se at 2.51 Å [RhSe₆ octahedron, angles 85 to 95°]. Se has 3 Rh at 2.51 Å and 1 Se at 2.56 Å.", "Formation energy: −0.459 eV per atom, from fcc Rh (space group Fm-3m) and trigonal Se (space group P3_121).", "Magnetism: no moments. No lower state came from starting with parallel spins.", "Band gap (r²SCAN): none, so it is a metal. The density of states at the Fermi level, averaged over about 0.1 eV, is 0.76 per eV per atom."]}, "run_times": {"this_calculation": ["VASP, r²SCAN single point, 4 runs (12 atoms): from 94 s (3×3×3 k-mesh, spin-polarised, light settings) to 3.7 min (250 k-points) on 4 vCPUs (AMD EPYC), summing to 10 min.", "The learned potential PET-OMat, finite-difference Hessian to precondition DFT's relaxation (12 atoms): 8 s on 4 vCPUs (AMD EPYC).", "VASP, r²SCAN relaxation (12 atoms, 5×5×5 k-mesh, 2 steps): 81 s on 16 vCPUs (AMD EPYC).", "VASP, r²SCAN single point with band energies (12 atoms, 250 k-points, bands at 35 k-points): 2.0 min on 16 vCPUs (AMD EPYC).", "Together these used 96 vCPU-minutes."]}}